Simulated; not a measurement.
{"formula": "Ba2ZnMoO6", "space_group": "Fm-3m", "property": "point defect", "of": {"defect": "Al on Zn's site"}, "method": {"name": "r²SCAN supercell at one k-point, searched from several starting structures in PBEsol, corrected for its size, and set against HSE06's band edges", "program": "VASP 6.6.1, with our DFT code for the band edges and the permittivity, and pydefect 0.10.1 for the correction", "known_error": "Twenty donors' levels were 0.15 eV from measured ones on average, but the seven deeper than 0.1 eV were 0.4 off and the worst 1.4; formation energies were 0.5 eV off for Schottky and Frenkel pairs, nearly all in halides, and a like calculation of neutral oxygen vacancies was 0.8 eV off."}, "notes": ["Charges from +1 to −1 were calculated, in a supercell of 60 atoms whose images lie 9.9 Å apart. There, at one mean-value k-point, away from Γ, VASP relaxed nine defect structures with PBEsol, and then, with r²SCAN, the best at each charge that the defect held. A relaxation stops, often at its first step in the second functional, once it is predicted to gain under 4 meV more in the first or 8 meV in the second, and that gain is counted. One that runs out of steps may have up to 50 meV left. The size correction (after Kumagai and Oba) uses a static permittivity of 39.", "Only the nearest neighbours are listed, so longer bonds may be left out. In such a compound of Mo, HSE06's gap may be too wide as well as too narrow, and the levels' depths err with it. The edges' error also passes into the formation energies of charged states, and of those with a shallow or localised carrier.", "The remaining notes are on the crystal's structure and ground state.", "The gap in r²SCAN is typically 20 to 30% too narrow, by our tests."], "caution": "Some of these results are doubtful; see the notes after them.", "structure": {"cell": {"a": 8.111}, "sites": [["Ba", "8c", 0.25, 0.25, 0.25], ["Zn", "4a", 0, 0, 0], ["Mo", "4b", 0.5, 0.5, 0.5], ["O", "24e", 0.2626, 0, 0]], "relaxed_in": "r²SCAN", "starting_structure": "a calculated one from the Materials Cloud three-dimensional crystals database, as copied in the data set Massive Atomic Diversity"}, "values": {"host_band_gap_eV": 3.62, "stable_charges": [1], "further_charges_may_be_stable": true, "transition_levels": [], "formation_energy_with_fermi_level_at_valence_band_top_eV": {"+1": -2.67}, "formation_energy_with_fermi_level_in_mid_gap_eV": -0.86, "growth_for_these_energies": {"favours_the_defect": "most", "chemical_potentials_from_elements_at_0_K_eV": {"Al": -3.66, "Zn": -0.03}, "in_equilibrium_with": ["solid Ba₂MoO₅ (structure by analogy)", "solid BaZn₁₃ from the Materials Project", "solid BaAl₂O₄ from the Materials Project", "solid BaMoO₄ from the Materials Project"]}}, "ground_state": {"method": "r²SCAN", "program": "our DFT code", "energy_above_hull_meV_per_atom": 0, "magnetic_order": "none"}, "notes_on_the_results": {"notes": ["Aligned by the mean electrostatic potential, HSE06's valence-band top lies 0.79 eV below r²SCAN's, and its conduction-band bottom 0.24 eV above r²SCAN's, whose gap is 2.59 eV with the supercell's settings. Unless it is said below, a deep level stays put while those edges move, so its depth changes by that edge's shift.", "It isn't known whether the defect can turn negative.", "At a charge of +1, it has 6 O at 1.99 to 2.02 Å, where Zn had 6 O at 2.13 Å. At a charge of 0 the defect has the localised electron. 69% of its orbital is on one Mo, with 20% in all on three O nearby. The Mo's 6 bonds to O, of 1.90 to 2.03 Å, change by between −0.01 and +0.09 Å.", "The following capture's numbers are only for information, and aren't settled, since the energy of one of its two charges isn't. At a charge of 0 the defect can capture a hole from the valence-band top, which frees 3.18 eV. The atoms then move, by 1.5 amu^½ Å in mass-weighted distance, and give 0.77 eV to phonons, so the emission peaks at 2.42 eV. Of that relaxation, 0.33 eV is the correction for the cell's size, mostly for the ions' polarisation beyond it. The motion and its forces are only those within the cell. By the forces that set off that motion, the phonons' mean energy is 73 meV, and so the Huang–Rhys factor is 11. That makes the band 0.56 eV wide at half its height in the cold, and 0.59 eV at 300 K. The two states' parabolas cross 1.9 eV up, which is the classical barrier to capture without light. Any error in HSE06's gap passes into these energies.", "At a charge of −1 the extra electrons spread widely from each of the search's usual starting structures that settled in PBEsol, whose conduction band lies too low. A DX centre isn't ruled out.", "An electron traps itself beside it by 0.44 eV, and in the perfect crystal by 0.36 eV, so the defect hardly binds it, and the energy and levels at a charge of 0 aren't counted.", "These numbers aren't settled, and are only for information. With the Fermi level at the valence-band top, the formation energy came out at 0.51 eV at a charge of 0. A localised carrier's energy is from an orbital of the distorted cell without it, and moves with its band edge from r²SCAN to HSE06. Counted from the valence-band top, the runs put the level (+1/0) at 3.18 eV.", "O₂ is taken as no richer than at 1000 K and 1 bar, and all else is at 0 K. With the Fermi level less than 2.67 eV above the valence-band top its energy is below zero, so it would form until it had pushed the Fermi level back."]}, "run_times": {"this_property": ["Our DFT code, r²SCAN single point (10 atoms, 4×4×4 k-mesh): 4 s on 4 vCPUs (Intel Xeon 6975P-C).", "Our DFT code, HSE06 single point with band energies (10 atoms, 4×4×4 k-mesh, bands at 2 k-points): 24 s on 16 vCPUs (AMD EPYC).", "Our DFT code, r²SCAN single point with band energies (10 atoms, 5×5×5 k-mesh, bands at 4 k-points): 4 s on 4 vCPUs (AMD EPYC).", "Our DFT code, r²SCAN DFPT Γ-point phonons, permittivity and Born charges with their ground state (10 atoms, 5×5×5 k-mesh, further k-points of its own for the field's response): 19 s on 16 vCPUs (AMD EPYC).", "pydefect, finite-size charge corrections, 14 runs: 2 s each on 4 vCPUs (AMD EPYC), summing to 28 s.", "Its runs, timed or not, include those on the perfect crystal, and any on an element, but not those behind its hull of competing phases."]}}